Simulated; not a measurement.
{"formula": "V5W5Si6", "space_group": "Amm2", "property": "electric field gradients and quadrupole couplings", "method": {"name": "r²SCAN", "program": "dft", "known_error": "In our tests on 74 crystals, none a known magnet or with a U, 83 quadrupole couplings lay typically 10% from the measured ones, but small ones can be far off, and in four salts with nearly degenerate d orbitals Fe's Mössbauer splittings were mostly 1.6 to 3 times too large."}, "notes": ["The gradients are for atoms at rest. Vzz is the tensor's principal value of largest size. A coupling is the size of eQVzz/h, for the isotope's tabulated quadrupole moment Q (Stone, IAEA, INDC(NDS)-0833, 2021). A site's number counts its element's sites in the structure's order.", "Spin–orbit coupling is left out, which can move the gradients at and beside W. In our tests it moved some heavy elements' by next to nothing, and Bi's in Bi₂Se₃ by over half.", "We haven't compared a gradient at W1, W2 and W3 with measurement, so the known error doesn't cover it.", "The gradients are those of the magnetic state, whose order, uneven filling of the orbitals or slight distortion can give a site a gradient or an asymmetry that the structure's symmetry forbids. Where it makes a site's atoms differ, the largest is given. An NQR line leaves out the hyperfine field of that order, which would split it.", "The remaining notes are on the crystal's structure and ground state.", "r²SCAN can give a metal moments that are too large, or that the real one lacks, and can choose the wrong order."], "caution": "The crystal's structure or ground state is in some doubt; see the notes after the results.", "structure": {"cell": {"a": 4.832, "b": 12.405, "c": 7.171}, "sites": [["V", "2a", 0, 0, 0], ["V", "8f", 0.2491, 0.1673, 0.2596], ["W", "2b", 0.5, 0, 0.5195], ["W", "4d", 0, 0.1205, 0.6362], ["W", "4e", 0.5, 0.1196, 0.8798], ["Si", "2a", 0, 0, 0.351], ["Si", "2b", 0.5, 0, 0.1614], ["Si", "4d", 0, 0.1983, 0.9607], ["Si", "4e", 0.5, 0.2019, 0.557]], "relaxed_in": "r²SCAN", "starting_structure": "a calculated one from the Alexandria database"}, "values": {"sites": {"V1": {"Vzz_1e21_V_per_m2": 0.82, "asymmetry": 0.72, "Vzz_axis": "along a", "isotope": "51V", "quadrupole_coupling_size_MHz": 1.03, "highest_NQR_line_MHz": 0.208}, "V2": {"Vzz_1e21_V_per_m2": -4.09, "asymmetry": 0.1, "Vzz_axis": "along a (towards a neighbouring V)", "isotope": "51V", "quadrupole_coupling_size_MHz": 5.15, "highest_NQR_line_MHz": 1.1}, "W1": {"Vzz_1e21_V_per_m2": 3.27, "asymmetry": 0.77}, "W2": {"Vzz_1e21_V_per_m2": -2.18, "asymmetry": 0.08}, "W3": {"Vzz_1e21_V_per_m2": 3.52, "asymmetry": 0.56}, "Si1": {"Vzz_1e21_V_per_m2": 3.91, "asymmetry": 0.71}, "Si2": {"Vzz_1e21_V_per_m2": 4.13, "asymmetry": 0.5}, "Si3": {"Vzz_1e21_V_per_m2": 3.33, "asymmetry": 0.71}, "Si4": {"Vzz_1e21_V_per_m2": 3.62, "asymmetry": 0.61}}}, "ground_state": {"method": "r²SCAN", "program": "dft", "energy_above_hull_meV_per_atom": 0, "magnetic_order": "antiferromagnetic", "kind_of_order_is_decided_in_this_method": false}, "notes_on_the_results": {"notes": ["By Löwdin's projections, V1's d orbitals hold 4.00 electrons, and dxy + dx²−y² − (dxz + dyz)/2 − dz² is +0.07, with z along the axis of Vzz; V2's d orbitals hold 4.12 electrons, and dxy + dx²−y² − (dxz + dyz)/2 − dz² is −0.10, with z along the axis of Vzz. These counts move charge from anions to cations, so they compare only between sites with like neighbours, and to about 0.03 electron. A positive imbalance makes Vzz more positive, but uneven p orbitals, which aren't counted, often outweigh it.", "At W1, W2, W3, Si1, Si2, Si3 and Si4, a coarser mesh of k-points may change the gradient by up to a quarter, or by 0.04 × 10²¹ V/m² where it is small.", "The remaining notes are on the crystal's structure and ground state.", "The magnetic order is undecided, since the lowest states are too close to rank with confidence."]}, "run_times": {"this_property": ["r²SCAN single point with electric field gradients, 2 runs (32 atoms, spin-polarised): 1.7 min (144 k-points) and 2.7 min (240 k-points) on 16 vCPUs (AMD EPYC).", "r²SCAN single point (32 atoms, 245 k-points, spin-polarised): 3.2 min on 16 vCPUs (AMD EPYC).", "Together these used 2.0 vCPU-hours."]}}